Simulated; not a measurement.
{"formula": "ScV2Ru5B2", "space_group": "Cmmm", "property": "Mössbauer parameters", "of": {"nucleus": "99Ru"}, "method": {"name": "r²SCAN", "program": "dft", "known_error": "In our tests its isomer shifts missed 11 measured ones by 0.06 mm/s on average, of a range of 1.9."}, "notes": ["The parameters are for atoms at rest. Velocities are for the γ ray of 89.4 keV. The coupling is eQVzz, for the excited level's tabulated quadrupole moment Q of +231 mb (Stone, IAEA, INDC(NDS)-0833, 2021). A site's number counts its element's sites in the structure's order.", "The hyperfine field rests on the calculated magnetic order, leaves out its orbital and dipolar parts, which can be as large, and isn't given as a value. In our tests on two oxides, with parallel spins, it was 0.9 and 2.9 times the measured one.", "The isomer shift is against Ru metal, from the density at the nucleus by a straight line that is fitted to the measured shifts of 11 sites. Four of those are complex ions, which we calculated in salts of our own choice. We haven't compared this nucleus's calculated couplings with measured ones.", "The gradients are those of the magnetic state, whose order, uneven filling of the orbitals or slight distortion can give a site a gradient or an asymmetry that the structure's symmetry forbids."], "caution": "The crystal's structure or ground state is in some doubt; see the notes after the results.", "values": {"sites": {"Ru1": {"isomer_shift_mm_per_s": -0.08, "quadrupole_coupling_mm_per_s": -0.51, "Vzz_1e21_V_per_m2": -6.64, "asymmetry": 0.47, "Vzz_axis": "along a", "contact_hyperfine_field_T": null}, "Ru2": {"isomer_shift_mm_per_s": -0.09, "quadrupole_coupling_mm_per_s": 0.54, "Vzz_1e21_V_per_m2": 6.99, "asymmetry": 0.58, "Vzz_axis": "along a", "contact_hyperfine_field_T": null}, "Ru3": {"isomer_shift_mm_per_s": -0.06, "quadrupole_coupling_mm_per_s": -0.3, "Vzz_1e21_V_per_m2": -3.93, "asymmetry": 0.45, "Vzz_axis": "at 51° to its shortest bond (to B)", "contact_hyperfine_field_T": null}, "Ru4": {"isomer_shift_mm_per_s": -0.08, "quadrupole_coupling_mm_per_s": 0.07, "Vzz_1e21_V_per_m2": 0.92, "asymmetry": 0.69, "Vzz_axis": "at 86° to its shortest bond (to B)", "contact_hyperfine_field_T": null}}, "mean_isomer_shift_mm_per_s": -0.07}, "structure": {"cell": {"a": 13.001, "b": 13.028, "c": 2.958}, "sites": [["Sc", "4g", 0.175, 0, 0], ["V", "4e", 0.25, 0.25, 0], ["V", "4i", 0, 0.3246, 0], ["Ru", "2c", 0.5, 0, 0.5], ["Ru", "2d", 0, 0, 0.5], ["Ru", "8q", 0.1054, 0.1856, 0.5], ["Ru", "8q", 0.1731, 0.3886, 0.5], ["B", "4g", 0.3757, 0, 0], ["B", "4i", 0, 0.1233, 0]], "relaxed_in": "r²SCAN", "starting_structure": "a guess, made by putting other elements into another crystal's structure, and relaxing or resizing it with learned potentials"}, "ground_state": {"method": "r²SCAN", "program": "dft", "energy_above_hull_meV_per_atom": 0, "magnetic_order": "antiferromagnetic", "kind_of_order_is_decided_in_this_method": false}, "notes_on_the_results": {"notes": ["At Ru1 the calculation gives a contact hyperfine field of zero.", "At Ru2 the calculation gives a contact hyperfine field of zero.", "At Ru3 the calculation gives a contact hyperfine field of size 0.9 T.", "At Ru4 the calculation gives a contact hyperfine field of size 1.1 T.", "By Löwdin's projections, Ru1's d orbitals hold 7.24 electrons, and dxy + dx²−y² − (dxz + dyz)/2 − dz² is +0.12, with z along the axis of Vzz; Ru2's d orbitals hold 7.32 electrons, and dxy + dx²−y² − (dxz + dyz)/2 − dz² is −0.35, with z along the axis of Vzz; Ru3's d orbitals hold 7.29 electrons, and dxy + dx²−y² − (dxz + dyz)/2 − dz² is +0.02, with z along the axis of Vzz. These counts move charge from anions to cations, so they compare only between sites with like neighbours, and to about 0.03 electron. A positive imbalance makes Vzz more positive, but uneven p orbitals, which aren't counted, often outweigh it.", "The remaining notes are on the crystal's structure and ground state.", "The magnetic order is undecided, since the lowest states are too close to rank with confidence. DFT often gives a metal weak moments that the real one lacks, so this one's may not be real."]}, "run_times": {"this_property": ["r²SCAN single point with electric field gradients, 2 runs (20 atoms, spin-polarised): 2.6 min (360 k-points) and 4.7 min (768 k-points) on 16 vCPUs (AMD EPYC).", "r²SCAN single point (20 atoms, 360 k-points, spin-polarised): 2.9 min on 16 vCPUs (AMD EPYC).", "Together these used 2.7 vCPU-hours."]}}